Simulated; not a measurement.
{"formula": "Ba4CaU3O12", "space_group": "C2/m", "property": "band gap", "method": {"name": "HSE06, without phonons or spin–orbit coupling", "program": "dft", "known_error": "We have no test on such magnets, and in our tests on four magnetic dioxides of actinides HSE06 missed the measured gap by 0.3 eV on average."}, "notes": ["Whether the gap is direct is left open, since the calculated cell is nearly 4 copies of a smaller one, whose bands it folds together.", "HSE06 with spin–orbit coupling isn't set up here for magnets.", "Spin–orbit coupling, which is left out, splits a partly filled f shell, and may change this gap markedly.", "The remaining notes are on the crystal's structure and ground state.", "The ground state's moments on uranium are the spins alone, without the orbital moments that spin–orbit coupling brings. The real moments on uranium, and their order, may be quite different, or they may vanish.", "The ground state's band edges weren't searched for again with spin–orbit coupling, so its gap with that may be too wide. The ground state's two gaps alone don't show whether spin–orbit coupling has inverted the bands.", "r²SCAN+U can choose the wrong magnetic order, or give one to a crystal that really has none.", "With a U, an order of the f orbitals can distort a crystal far more than it really does."], "structure": {"cell": {"a": 12.483, "b": 12.387, "c": 8.739, "beta": 90}, "sites": [["Ba", "4i", 0.2456, 0, 0.2492], ["Ba", "4i", 0.2544, 0, 0.7448], ["Ba", "8j", 0.0051, 0.2499, 0.2517], ["Ca", "2a", 0, 0, 0], ["Ca", "2d", 0, 0.5, 0.5], ["U", "2b", 0, 0.5, 0], ["U", "2c", 0, 0, 0.5], ["U", "4e", 0.25, 0.25, 0], ["U", "4f", 0.25, 0.25, 0.5], ["O", "4i", 0.0393, 0, 0.7339], ["O", "4i", 0.4624, 0, 0.2287], ["O", "8j", 0.1222, 0.122, 0.4527], ["O", "8j", 0.1241, 0.3756, 0.0453], ["O", "8j", 0.1316, 0.3701, 0.4565], ["O", "8j", 0.1341, 0.1321, 0.043], ["O", "8j", 0.2082, 0.2508, 0.7605]], "relaxed_in": "r²SCAN+U (U = 1 eV on uranium)", "starting_structure": "a calculated one from the Alexandria database"}, "values": {"band_gap_eV": 1.76, "gap_type": null, "least_direct_gap_eV": null, "band_gap_with_spin_orbit_eV": null, "sizes_of_the_largest_moments_within_atomic_spheres_μB": {"U": 1.58}}, "ground_state": {"method": "r²SCAN+U", "program": "dft", "energy_above_hull_meV_per_atom": 0, "band_gap_eV": 0.67, "band_gap_with_spin_orbit_eV": 0.31, "magnetic_order": "ferromagnetic", "kind_of_order_is_decided_in_this_method": false}, "notes_on_the_results": {"notes": ["The remaining notes are on the crystal's structure and ground state.", "The crystal's relaxation began in space group Im-3m with 20 atoms in the primitive cell, and didn't keep that symmetry."]}, "run_times": {"this_property": ["HSE06 single point with band energies, 2 runs (40 atoms, 18 k-points, bands at 4 k-points, spin-polarised): 24 to 28 min each on 32 vCPUs (Intel Xeon).", "PBEsol+U single point, with its SCF unconverged (40 atoms, 4 k-points, spin-polarised): 6.6 min on 4 vCPUs (Intel Xeon).", "PBEsol+U single point, 2 runs (40 atoms, 4 k-points, spin-polarised): 80 s to 4.4 min each on 4 vCPUs (Intel Xeon).", "PBEsol+U search for the lowest filling of the orbitals (40 atoms, 4 k-points, spin-polarised, light settings): 8.3 min on 16 vCPUs (Intel Xeon).", "Together these used 31 vCPU-hours."]}}